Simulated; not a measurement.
{"formula": "AgSn2", "space_group": "I4/mmm", "property": "Bader charges", "method": {"name": "r²SCAN, with Bader's analysis of the density", "program": "our DFT code", "known_error": "In our tests on over 100 crystals, our DFT code's and VASP's mean charges of an element differed by 0.01 e in the median, and by about 0.3 e at most, in perchlorates, where our DFT code's match a calculation with all the electrons."}, "notes": ["A Bader charge is not an oxidation state: in a salt it's usually smaller, and in an alloy it also counts how the atoms share the space.", "Our own script averages the atoms' charges, and gives any maximum of the density on a bond between two like atoms of a non-metal or metalloid to those atoms.", "Electrons between the atoms, as in an electride, count as an atom's unless the density has a maximum there.", "The values leave out spin–orbit coupling.", "The remaining notes are on the crystal's structure and ground state.", "r²SCAN puts grey tin, the reference for Sn, about 0.1 eV per atom too far below white tin, the metal (against the real difference in Mehl et al., arXiv:2010.07168). So a metal's formation energy can be about 0.1 eV too high for each Sn atom, as our fit to measured intermetallics also finds, with a wide scatter. That changes its energy above the hull only where elemental Sn is a competing phase."], "caution": "The crystal's structure or ground state is in some doubt; see the notes after the results.", "structure": {"cell": {"a": 3.229, "c": 13.643}, "sites": [["Ag", "2a", 0, 0, 0], ["Sn", "4e", 0, 0, 0.3521]], "relaxed_in": "r²SCAN", "starting_structure": "a calculated one from the Alexandria database"}, "values": {"mean_charges_e": {"Ag": -0.25, "Sn": 0.13}, "mean_basin_volumes_Å3": {"Ag": 20.1, "Sn": 25.5}}, "ground_state": {"method": "r²SCAN", "program": "our DFT code", "energy_above_hull_meV_per_atom": 171, "magnetic_order": "none"}, "notes_on_the_results": {"notes": ["The remaining notes are on the crystal's structure and ground state.", "The crystal's relaxation began in space group Fmmm with 3 atoms in the primitive cell, and ended within 0.03 Å of the higher symmetry of space group I4/mmm.", "Another structure of this formula, one built by analogy with a form of AuSn₂, in space group Pbca, lies 34 meV per atom below the crystal."]}, "run_times": {"this_property": ["Our DFT code, r²SCAN single point with Bader charges (3 atoms, 3,087 k-points): 27 s on 4 vCPUs (Intel Xeon)."]}}